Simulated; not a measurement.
{"formula": "Cs2AgF4", "space_group": "Cmce", "property": "relaxed structure and ground state", "method": {"name": "r²SCAN", "program": "ABINIT 10.8.3", "in_general": "The crystal is relaxed with density functional theory in ABINIT, a plane-wave PAW code, using r²SCAN, a meta-GGA functional, with spin. DFT starts from a learned potential's guess (PET-MAD or PET-OMat) where that lies near the starting structure, and from the starting structure too where the guess goes far. A few collinear magnetic orders are tried wherever a moment survives, and the relaxation keeps the starting symmetry unless such an order lowers it. All this is at 0 K, for perfectly ordered crystals, without zero-point energy, spin–orbit coupling, a Hubbard U or long-range dispersion forces. ABINIT's PAW files are the JTH set, which was made with PBE.", "caveats": ["With this program's PAW files, the formation energies of some oxides, nitrides and fluorides lay 0.04 to 0.07 eV per atom from another program's in tests.", "An early structure has it in I4/mmm. This is the accepted orthorhombic one, with long and short Ag–F bonds in each layer."]}, "structure": {"cell": {"a": 14.354, "b": 6.45, "c": 6.45}, "sites": [["Cs", "8d", 0.357, 0, 0], ["Ag", "4a", 0, 0, 0], ["F", "8d", 0.1489, 0, 0], ["F", "8f", 0, 0.2314, 0.2312]], "relaxed_in": "r²SCAN", "starting_structure": "a calculated one from the Materials Project", "before_relaxation": {"space_group": "Cmce", "cell": {"a": 14.291, "b": 6.435, "c": 6.434}, "sites": [["Cs", "8d", 0.3566, 0, 0], ["Ag", "4a", 0, 0, 0], ["F", "8d", 0.1494, 0, 0], ["F", "8f", 0, 0.2325, 0.2307]]}}, "values": {"volume_Å3_per_atom": 21.33, "density_g_per_cm3": 5.0, "formation_energy_eV_per_atom": -2.314, "band_gap_eV": 0.71, "least_direct_gap_eV": 1.23, "magnetic_order": "ferromagnetic", "net_spin_moment_μB_per_formula_unit": 1.0, "largest_atomic_spin_moment_μB": 0.55}, "notes_on_the_results": {"notes": ["Relaxed Cs₂AgF₄: space group Cmce, 14 atoms in the primitive cell, 21.33 Å³ per atom, 5.00 g/cm³", "Neighbours: Cs has 9 F (1 at 2.99, 4 at 3.07 and 4 at 3.23 Å). Ag has 6 F (2 at 2.11, 2 at 2.14 and 2 at 2.45 Å) [AgF₆ octahedron, uneven bonds]. F1 has 1 Ag at 2.14 Å and 5 Cs (1 at 2.99 and 4 at 3.23 Å). F2 has 2 Ag at 2.11 and 2.45 Å (180° apart) and 4 Cs at 3.07 Å. The shortest Cs–Ag distance is 3.82 Å.", "DFT ends in this structure both from the starting structure and from a learned potential's guess.", "Formation energy: −2.314 eV per atom, from bcc Cs (space group Im-3m), fcc Ag (space group Fm-3m) and F₂ molecules.", "Magnetism: undecided, since the lowest states are too close to rank with confidence. One has opposed spins and no net moment, and the results here are for another, which is ferromagnetic, with a net moment of 1.00 μB per formula unit (μ₀M = 0.078 T). The pairs that F bridges at over 140° are Ag–F–Ag at 4.56 Å (180°). The moments within atomic spheres, whose radii are about 0.4 of each atom's shortest bond and so grow with it, are Ag 0.55, F1 0.11, F2 0.11 μB.", "This is the lowest state found from ten collinear starts. On the structure relaxed from parallel spins, rougher runs with fewer k-points give the states these energies in meV per Ag, by the share of Ag–Ag pairs that are opposed: none at 4.56 Å and all at 7.87 Å, −0.9; parallel, 0; half at 4.56 Å and none at 7.87 Å, +8.2; half at 4.56 Å and half at 7.87 Å, +8.9; all at 4.56 Å and all at 7.87 Å, +28. With the full k-points, and relaxed only where that promised a gain, the best other state lies within 0.1 meV per Ag of it. In the rougher runs, an opposed order at +8.9 meV per Ag has a gap in r²SCAN that is 0.22 eV wider than parallel spins'. The list leaves out further states, from +29 up.", "Band gap (r²SCAN): 0.71 eV, from the top of the valence bands at Γ in the majority spin to the bottom of the conduction bands at the zone-boundary point k = (1, 0, 0.5) in the other. The least direct gap within one spin is 1.23 eV, at a point near k = (0, 0.2, 0.24). Here k is in the reciprocal axes of the conventional cell."]}, "run_times": {"this_calculation": ["ABINIT, r²SCAN single point, 20 runs: from 1.9 min (14 atoms, 36 k-points, light settings) to 74 min (56 atoms, 16 k-points, spin-polarised, light settings) on 16 vCPUs, summing to 4.8 h.", "The learned potential PET-OMat, finite-difference Hessian to precondition DFT's relaxation, 2 runs (14 atoms): 12 s each on 4 vCPUs (AMD EPYC).", "ABINIT, r²SCAN relaxation, 2 runs (14 atoms, spin-polarised): 18 min (16 k-points, 3 steps) and 30 min (36 k-points, 5 steps) on 16 vCPUs (Intel Xeon).", "ABINIT, r²SCAN single point with band energies (14 atoms, 96 k-points, bands at 170 k-points, spin-polarised): 21 min on 16 vCPUs (Intel Xeon).", "Together these used 95 vCPU-hours."]}}